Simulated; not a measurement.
{"formula": "Li3LaTe3", "space_group": "R-3", "property": "effective masses", "method": {"name": "r²SCAN+rVV10 without spin–orbit coupling or phonons, as the bare bands' conductivity masses, averaged over each edge's carriers at 300 K", "program": "The DFT code and BoltzTraP2 26.3.1", "known_error": "In our tests against HSE06 with spin–orbit coupling, r²SCAN's mean masses were 8% off for the electrons of 12 semiconductors and 13% off for the holes of nine, which were mostly too light."}, "notes": ["A carrier's mass is the harmonic mean over directions.", "The distance to the next band is the least at one k-point, among the states within 0.1 eV of the edge.", "Spin–orbit coupling on its heavy atoms can change the masses markedly.", "Coordinates of k are in the reciprocal axes of the conventional cell.", "The remaining notes are on the crystal's structure and ground state.", "The gap in r²SCAN+rVV10 is typically 20 to 30% too narrow, by our tests.", "With spin–orbit coupling a gap in r²SCAN+rVV10 is usually too narrow, so it needn't be nearer the real one than the gap without."], "values": {"electron_mass_mₑ": 1.1, "electron_masses_by_direction_mₑ": {"in the ab plane": 0.86, "along c": 3.2}, "electron_density_of_states_mass_mₑ": 3.1, "effective_density_of_conduction_states_at_300_K_per_cm3": 1.4e+20, "conduction_bottom_at": "zone-boundary point k = (0.5, 0, 0.5)", "distance_to_the_next_conduction_band_eV": 0.09, "hole_mass_mₑ": 0.89, "hole_masses_by_direction_mₑ": {"in the ab plane": 1.6, "along c": 0.48}, "hole_density_of_states_mass_mₑ": 1.2, "effective_density_of_valence_states_at_300_K_per_cm3": 3.5e+19, "valence_top_at": "Γ", "distance_to_the_next_valence_band_eV": 0.0}, "structure": {"cell": {"a": 7.988, "c": 22.353}, "sites": [["Li", "18f", 0.0053, 0.319, 0.1231], ["La", "6c", 0, 0, 0.334], ["Te", "18f", 0.0027, 0.3498, 0.9156]], "relaxed_in": "r²SCAN+rVV10", "starting_structure": "a calculated one from the Alexandria database"}, "ground_state": {"method": "r²SCAN+rVV10", "program": "dft", "energy_above_hull_meV_per_atom": 34, "magnetic_order": "none"}, "run_times": {"this_property": ["r²SCAN+rVV10 single point with band energies, 6 runs (14 atoms, 25 k-points): from 6 s (bands at 30 k-points) to 29 s (bands at 259 k-points) on 16 vCPUs (AMD EPYC), summing to 2.0 min.", "BoltzTraP2, band interpolation and Boltzmann transport (14 atoms, 8 bands, 504 irreducible k-points): 33 s on 4 vCPUs (AMD EPYC).", "Together these used 34 vCPU-minutes."]}}